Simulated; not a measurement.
{"formula": "Ag6Ga5", "space_group": "C2/m", "property": "orbital make-up of the electronic states", "method": {"name": "r²SCAN, with Löwdin's projections of the states", "program": "our DFT code", "known_error": "In our tests on 61 crystals, our DFT code and VASP agreed within 0.05 eV on a centre and 1 point on a share nine times in ten, but another choice of orbitals often changes a share by 10 to 60% of itself, and typically moves a centre by 0.1 eV, or by 0.3 for an early metal's d and 0.7 for a metal's p."}, "notes": ["Our DFT code projects the states on free atoms' orbitals, made orthogonal by Löwdin's method, and our own script averages over energy, so counts and shares are approximate.", "A shell's centre is the mean energy of the middle 80% of its filled states, over all its element's atoms, and its marks are the means around their 10% and 90% points. Its count includes its share of the bonds, so a formally empty shell has one too.", "Energies are from the Fermi level, and states are counted down to −12 eV, or −17 for Ga 4s and Ga 4p. A shell may have gaps between its marks, so its centre is a mean and needn't be a level. Weight in a distant band can pull a mark far out, and the centre too.", "Densities of states are of both spins, and are converged to about 5%, except beside narrow peaks and in dips. Those at the Fermi level are averaged over about 0.1 eV, so beside a steep edge they take in its tail.", "The rest of the states lies in shells that aren't named, such as most elements' outer s, or in no orbital, as between the atoms. Most metals' empty p shells aren't projected on, so their neighbours' counts and shares take in part of that weight."], "structure": {"cell": {"a": 7.318, "b": 10.305, "c": 5.367, "beta": 107.22}, "sites": [["Ag", "4i", 0.3268, 0, 0.795], ["Ag", "8j", 0.1813, 0.3626, 0.6879], ["Ga", "2a", 0, 0, 0], ["Ga", "4g", 0, 0.2591, 0], ["Ga", "4h", 0, 0.1304, 0.5]], "relaxed_in": "r²SCAN", "starting_structure": "a calculated one from the Alexandria database"}, "values": {"filled_shells": {"Ag 4d": {"electrons_per_atom": 9.8, "centre_eV": -5.27, "lower_mark_eV": -6.4, "upper_mark_eV": -4.1}, "Ga 4s": {"electrons_per_atom": 1.3, "centre_eV": -6.15, "lower_mark_eV": -9.8, "upper_mark_eV": -1.2}, "Ga 4p": {"electrons_per_atom": 2.2, "centre_eV": -3.86, "lower_mark_eV": -8.2, "upper_mark_eV": -0.7}}, "states_at_the_fermi_level_per_eV_per_atom": 0.29, "mean_states_per_eV_per_atom_in_ranges_from_the_fermi_level": {"−1.5 to 0 eV": 0.3, "−0.3 to 0 eV": 0.28, "0 to 0.3 eV": 0.31, "0 to 1.5 eV": 0.31}, "shares_at_the_fermi_level_percent": {"Ga 4p": 51, "Ga 4s": 19, "Ag 4d": 10, "the rest": 20}, "states_at_the_fermi_level_per_eV_per_atom_of_its_element": {"Ag 4d": 0.056, "Ga 4s": 0.12, "Ga 4p": 0.33}}, "ground_state": {"method": "r²SCAN", "program": "our DFT code", "energy_above_hull_meV_per_atom": 96, "magnetic_order": "none"}, "notes_on_the_results": {"notes": ["Within 1.5 eV of the Fermi level the density of states, per eV and atom and averaged over about 0.1 eV, is highest (0.34) at the upper end of that range. Within 1.5 eV of the Fermi level it is lowest (0.25) at −0.70 eV."]}, "run_times": {"this_property": ["Our DFT code, r²SCAN single point with density of states (11 atoms, 252 k-points, 1,872-point k-mesh for the density of states): 90 s on 16 vCPUs (Intel Xeon)."]}}